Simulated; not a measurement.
{"formula": "LaYAg", "space_group": "Cmcm", "property": "Bader charges", "method": {"name": "r²SCAN, with Bader's analysis of the density", "program": "our DFT code", "known_error": "In our tests on over 100 crystals, our DFT code's and VASP's mean charges of an element differed by 0.01 e in the median, and by about 0.3 e at most, in perchlorates, where our DFT code's match a calculation with all the electrons."}, "notes": ["A Bader charge is not an oxidation state: in a salt it's usually smaller, and in an alloy it also counts how the atoms share the space.", "Our own script averages the atoms' charges, and gives any maximum of the density on a bond between two like atoms of a non-metal or metalloid to those atoms.", "Electrons between the atoms, as in an electride, count as an atom's unless the density has a maximum there."], "values": {"mean_charges_e": {"La": 1.11, "Y": 0.55, "Ag": -1.66}, "mean_basin_volumes_Å3": {"La": 27.6, "Y": 26.9, "Ag": 34.0}}, "structure": {"cell": {"a": 3.755, "b": 17.093, "c": 5.511}, "sites": [["La", "4c", 0, 0.0768, 0.25], ["Y", "4c", 0, 0.7741, 0.25], ["Ag", "4c", 0, 0.4115, 0.25]], "relaxed_in": "r²SCAN", "starting_structure": "a calculated one from the Alexandria database"}, "ground_state": {"method": "r²SCAN", "program": "our DFT code", "energy_above_hull_meV_per_atom": 53, "magnetic_order": "none"}, "run_times": {"this_property": ["Our DFT code, r²SCAN single point with Bader charges (6 atoms, 560 k-points): 28 s on 4 vCPUs (AMD EPYC)."]}}